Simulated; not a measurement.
{"formula": "CuGa6Sb7Te8Cl24", "space_group": "P-1", "property": "band gap", "method": {"name": "HSE06, without phonons or spin–orbit coupling, but for the values that name the coupling", "program": "dft", "known_error": "In our tests on 80 compounds of Cu or Ag, HSE06 missed the measured gap by 0.35 eV on average, and was usually too narrow."}, "notes": ["The change that spin–orbit coupling makes to the gap is from HSE06 made self-consistent with it.", "HSE06's band edges weren't searched for again with the coupling, so its gap with that may really be narrower.", "Coordinates of k are in the reciprocal axes of the conventional cell."], "caution": "The crystal's structure or ground state is in some doubt; see the notes after the results.", "values": {"band_gap_eV": 1.96, "gap_type": "indirect, but nearly direct", "valence_top_at": "zone-boundary point k = (0.5, 0, −0.5)", "conduction_bottom_at": "zone-boundary point k = (0, 0.5, −0.5)", "least_direct_gap_eV": 1.98, "least_direct_gap_at": "zone-boundary point k = (0.5, 0, −0.5)", "band_gap_with_spin_orbit_eV": 1.64, "gap_type_with_spin_orbit": "direct, or nearly so", "least_direct_gap_with_spin_orbit_eV": 1.64}, "structure": {"cell": {"a": 11.68, "b": 11.967, "c": 12.315, "alpha": 112.16, "beta": 111.46, "gamma": 100.39}, "sites": [["Cu", "1a", 0, 0, 0], ["Ga", "2i", 0.0235, 0.7119, 0.798], ["Ga", "2i", 0.0807, 0.7833, 0.3932], ["Ga", "2i", 0.3762, 0.1659, 0.2416], ["Sb", "1e", 0.5, 0.5, 0], ["Sb", "2i", 0.2914, 0.1942, 0.6329], ["Sb", "2i", 0.352, 0.7761, 0.0945], ["Sb", "2i", 0.3564, 0.5377, 0.2573], ["Te", "2i", 0.2387, 0.5013, 0.9903], ["Te", "2i", 0.3922, 0.209, 0.8902], ["Te", "2i", 0.3925, 0.4688, 0.7223], ["Te", "2i", 0.4639, 0.8162, 0.3667], ["Cl", "2i", 0.0224, 0.1058, 0.6825], ["Cl", "2i", 0.0301, 0.7047, 0.9746], ["Cl", "2i", 0.0402, 0.325, 0.5562], ["Cl", "2i", 0.0515, 0.9184, 0.8433], ["Cl", "2i", 0.1197, 0.6537, 0.2412], ["Cl", "2i", 0.1593, 0.4199, 0.3799], ["Cl", "2i", 0.2019, 0.6889, 0.7877], ["Cl", "2i", 0.2432, 0.2273, 0.1161], ["Cl", "2i", 0.2748, 0.9104, 0.5696], ["Cl", "2i", 0.2656, 0.0333, 0.2814], ["Cl", "2i", 0.4836, 0.6554, 0.5734], ["Cl", "2i", 0.4754, 0.0737, 0.1365]], "relaxed_in": "r²SCAN+rVV10", "starting_structure": "a calculated one from the Materials Project"}, "ground_state": {"method": "r²SCAN+rVV10", "program": "dft", "energy_above_hull_meV_per_atom": 0, "band_gap_eV": 1.27, "band_gap_with_spin_orbit_eV": 1.02, "magnetic_order": "none"}, "notes_on_the_results": {"notes": ["The remaining notes are on the crystal's structure and ground state.", "The ground state's band edges weren't searched for again with spin–orbit coupling, so its gap with that may be too wide."]}, "run_times": {"this_property": ["HSE06 single point with band energies (46 atoms, 8 k-points, bands at 1 k-point): 45 s on 32 vCPUs (AMD EPYC).", "HSE06+SOC single point with band energies (46 atoms, 8 k-points, bands at 1 k-point): 15 min on 32 vCPUs (Intel Xeon).", "Together these used 8.3 vCPU-hours."]}}